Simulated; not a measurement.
{"formula": "EuInCl3", "space_group": "Cmcm", "property": "magnetic ground state among collinear orders", "method": {"name": "r²SCAN+rVV10", "program": "dft", "known_error": "On compounds whose moments are Eu's in our tests, it told rightly whether a magnet has a net moment or is an antiferromagnet in 40 of 65, gave a net moment to 25 of the 51 antiferromagnets, and gave moments to all 6 that have no magnetic order. Its competing phases and elements may have used any of our builds. Put on one zero, their energies agreed within 0.13 meV per atom in nine of ten, but about one magnetic run in fifty ended in another state."}, "notes": ["The moments are spins alone, and a site's is that within a sphere whose radius is about 0.4 of its atom's shortest bond.", "r²SCAN can make the volume of a compound of divalent Eu 5% too small.", "r²SCAN puts europium's filled 4f states too high, so the real gap may be much wider than r²SCAN's."], "caution": "Some of these results are doubtful; see the notes after them.", "values": {"magnetic_order": "ferromagnetic", "kind_of_order_is_decided_in_this_method": false, "net_moment_μB_per_formula_unit": 7.0, "magnetisation_T": 0.55, "site_moments_μB": {"Eu": 6.84}, "list_of_orders": [{"order": "parallel spins", "energy_meV_per_magnetic_atom": 0}, {"order": "spins opposed in none of the Eu–Eu pairs at 4.25 Å, none at 5.27 Å and all at 6.91 Å", "energy_meV_per_magnetic_atom": 0.3}, {"order": "spins opposed in none of the Eu–Eu pairs at 4.25 Å, half at 5.27 Å and none at 6.91 Å", "energy_meV_per_magnetic_atom": 0.7}, {"order": "spins opposed in none of the Eu–Eu pairs at 4.25 Å, half at 5.27 Å and all at 6.91 Å", "energy_meV_per_magnetic_atom": 0.8}, {"order": "spins opposed in all of the Eu–Eu pairs at 4.25 Å, none at 5.27 Å and half at 6.91 Å", "energy_meV_per_magnetic_atom": 3.7}]}, "structure": {"cell": {"a": 4.254, "b": 13.158, "c": 10.542}, "sites": [["Eu", "4a", 0, 0, 0], ["In", "4c", 0, 0.2536, 0.25], ["Cl", "4c", 0, 0.9213, 0.25], ["Cl", "8f", 0, 0.3604, 0.5469]], "relaxed_in": "r²SCAN+rVV10", "starting_structure": "a calculated one from the Open Quantum Materials Database"}, "ground_state": {"method": "r²SCAN+rVV10", "program": "dft", "energy_above_hull_meV_per_atom": 84}, "notes_on_the_results": {"notes": ["By their coarse meshes of k-points, the list's energies can be several meV off.", "The magnetic order is undecided, since the lowest states are too close to rank with confidence. One of them has opposed spins and no net moment, and the values are for another.", "This is the lowest state found from nine collinear starts. The list's distances and energies, per Eu, are from rougher runs with fewer k-points, on the structure relaxed from parallel spins. With the full k-points, and relaxed only where that promised a gain, the best other state lies 0.3 meV per Eu higher. The gap depends on the order: in r²SCAN+rVV10 and on the same k-points, another state, with opposed spins and no net moment, has a gap that is 0.08 eV wider. The list leaves out further states, from +1.2 up."]}}